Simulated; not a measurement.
{"step": "SiH4* → SiH3* + H*", "covered_by": "(Cp)*, 4 in the cell, or 2.3 a nm²", "abbreviations": {"Cp": "cyclopentadienyl, C5H5"}, "face": "Mo(110)", "about": "Part of a network of reactions for the thermal atomic layer deposition of Mo on itself. The slab was cut from the crystal at rev-vdW-DF2's lattice (a = 3.149 Å), and is 6.7 Å thick, with its lowest 50% of atoms held. In rev-vdW-DF2's tests of this slab with Cl, CO and an adatom, a finer k-mesh than the energies' moved an energy of adsorption by up to 0.03 eV (1.5%), a wider cell (where the site was the same) by 0.02 eV (0.8%), and more held layers by 0.02 eV (0.9%), where the percentages are of those energies' mean size. ", "method": "Plane-wave PAW DFT in our DFT code. rev-vdW-DF2 made the structures and vibrations, from starts that learned potentials proposed, and r²SCAN+rVV10, optB88-vdW and RPBE are single points on those structures. optB88-vdW is close kin to rev-vdW-DF2, so their agreement shows little. RPBE has no dispersion, so it binds large fragments too weakly, to the slab and to each other. A star marks what is adsorbed. Energies are electronic, with no zero-point energy unless they say so. PET-MAD ran with D3 dispersion. The slab is Mo100, with its lowest 50 atoms held, in a cell of 1.75 nm² by 22.5 Å, with a dipole correction. Its k-mesh is 2×2 shifted for structures and 3×3 for energies, which are extrapolated from a Gaussian smearing of 0.2 eV. Each energy had a search for lower electronic states. rev-vdW-DF2's also tested for a magnet, and the other methods have spin only where it found one. In a bond or a structure the slab's atoms are marked (s) and the layer's (l), and z is from the slab's highest atom under the layer alone. Atoms count as bonded within 1.22 times the sum of their covalent radii plus 0.1 Å, and hollows of different stacking aren't told apart. Wavenumbers are with the slab held still, so by the reduced mass the stretch of a bond to one of its atoms is too low, by up to about half where that atom is much the lighter. The layer is held still too, so the stretch of a heavy atom's bond to one of its light atoms can be several times too low. The layer's copies are spectators, and whatever the equation names is added to them. Every structure has that same count, which stay whole on the slab but are arranged anew, and its energy is taken against the layer alone, as its own search arranged it, which needn't be the lowest way. What is added can squeeze the spectators into the rest of a small cell, which can cost more than on a wide face at this coverage. Only a metal atom that is added, bare or in a complex, may bond to spectators, and not if one of its ligands is their like. Any other bond to one counts as another species, and so as another step. Whether such a layer would form, or last at a process's temperature, isn't tested here. Each reactant and product is at its lowest found, in a cell of its own with the whole layer. But SiH4* was sought by landing the free molecule, so a lower form may lie behind a barrier. A path may pass through such a form, and the values still count from the given one.", "the_layer_alone_in_rev-vdW-DF2": {"copies_by_their_bonds": {"C to 1 Mo; C to 2 Mo (×4)": 4}}, "search": "The learned potential PET-MAD began 18 scans and 40 guesses with the bonds half made, tried tops in 64 further arrangements of the spectators, and refined the lowest. DFT tried 3 of its lowest paths, and a lower one may exist. Moves between sites, of the spectators too, are taken to be faster than the step.", "known_errors": ["Against 15 barriers of small molecules on Ru, Rh, Ir and NiAl, derived from measurements (three are those of functionals that match molecular beams, one of them RPBE), the mean absolute error was 0.41 eV (46% of the mean size) in rev-vdW-DF2, 0.50 (55%) in r²SCAN+rVV10, 0.35 (39%) in optB88-vdW and 0.16 (18%) in RPBE. On average rev-vdW-DF2 put the 7 from the gas 0.56 eV (77%) too low, the 5 splittings on the surface 0.29 eV (31%) too low and the 3 recombinations 0.28 eV (22%) too high. In rev-vdW-DF2, 29 differences between them of over 0.2 eV (0.87 on average) were 58% off, and 86% had the right sign. So rev-vdW-DF2 missed our pass mark (0.2 eV and 25%, with differences under 50% off and 85% right in sign). RPBE met it. Trends between faces are barely tested. No measured case had a halogen, a precursor or a large ligand, or was on Mo or a silicide.", "That check is of clean faces. Among spectators only two values were checked, water's binding among O on Ru and CO's barrier to burning among O on Rh (with 0.44 of a layer, against the measured 0.5), and the mean absolute error was 0.18 eV (20% of the mean size) in rev-vdW-DF2, 0.33 (37%) in r²SCAN+rVV10, 0.18 (21%) in optB88-vdW and 0.27 (30%) in RPBE. These are too few for a pass.", "A lower arrangement may exist. A fragment that is no step's reactant has seldom had such a start.", "Of 161 random states and tops on covered faces, a search twice as long from another seed found one lower by over 0.1 eV for 29 (18%), by 1.12 eV at most, and only a higher one for 25. It found one for 1 of the 2 that had none.", "In 14 random cases with no spin in the narrower cells, VASP's r²SCAN+rVV10 gave the saddles' heights over their two ends within 0.008 eV of this program's on average (1.0% of their mean size), and 0.04 eV at worst."], "outcome": "The top is a saddle that was converged on DFT's forces, with a negative curvature along its mode. DFT relaxations from its two sides gave the structures before and after it. Those could stop at 0.05 eV/Å, so either may be a shelf and no true minimum.", "top_above_the_reactants_eV": {"covered": {"rev-vdW-DF2": 0.01, "r²SCAN+rVV10": 0.01, "optB88-vdW": 0.01, "RPBE": 0.02, "range": "0.01 eV, of values near zero (0.00 eV without RPBE)"}}, "top_above_the_free_molecule_eV": {"covered": {"rev-vdW-DF2": -2.49, "r²SCAN+rVV10": -2.83, "optB88-vdW": -2.31, "RPBE": -1.5, "range": "1.33 eV, 58% of their mean size (0.52 eV without RPBE)", "signs": "agree"}, "clean": {"rev-vdW-DF2": -2.45, "r²SCAN+rVV10": -2.78, "optB88-vdW": -2.26, "RPBE": -1.83}}, "top_above_the_products_eV": {"covered": {"rev-vdW-DF2": 0.45, "r²SCAN+rVV10": 0.51, "optB88-vdW": 0.46, "RPBE": 0.47, "range": "0.06 eV, 13% of their mean size (0.06 eV without RPBE)"}, "clean": {"rev-vdW-DF2": 0.37, "r²SCAN+rVV10": 0.4, "optB88-vdW": 0.36, "RPBE": 0.36}}, "reaction_energy_eV": {"covered": {"rev-vdW-DF2": -0.44, "r²SCAN+rVV10": -0.5, "optB88-vdW": -0.45, "RPBE": -0.46, "range": "0.06 eV, 13% of their mean size (0.06 eV without RPBE)", "signs": "agree"}}, "rise_of_the_top_from_the_clean_face_eV": {"rev-vdW-DF2": -0.04, "r²SCAN+rVV10": -0.05, "optB88-vdW": -0.04, "RPBE": 0.32, "range": "0.37 eV, 329% of their mean size (0.01 eV without RPBE)", "signs": "differ, but only by RPBE's"}, "entrance": "PET-MAD pressed the molecule through the layer onto the slab and lifted it off in several ways, and DFT relaxed only the highest point of the lowest one or two, with the height of its centre held and springs that keep its bonds from stretching far, which can raise it. A point whose layer then moved by over 0.8 Å is passed over, so the easiest way in may be lower. It lay 4.3 Å from the slab, and at -0.21 eV against the free molecule in rev-vdW-DF2. So no clear barrier over the gas was seen, but the potential may hide one further in.", "rates": {"about": "By transition-state theory, at kT/h over the highest in free energy of the top and the two sides, with no tunnelling, diffusion or count of equivalent paths. Where two fragments meet, a constant is per site, and is to be multiplied by both coverages. The adsorbate's atoms vibrate harmonically on a rigid slab, with imaginary modes and those under 50 cm⁻¹ raised to that, which understates the entropy of what is loosely bound. They leave out the layer's own vibrations and the entropy of its arrangements.", "°C": [200, 300, 400], "forward": {"rev-vdW-DF2_zero_point_change_to_the_top_eV": -0.03, "rev-vdW-DF2_prefactor_over_the_top_at_300_°C_per_s": "5.5e+12", "log10_rate_constant_per_s": {"rev-vdW-DF2": [12.9, 12.9, 12.9], "r²SCAN+rVV10": [12.8, 12.9, 12.9], "optB88-vdW": [12.9, 12.9, 12.9], "RPBE": [12.8, 12.8, 12.8], "range": [0.1, 0.1, 0.1], "range_without_RPBE": [0.1, 0.0, 0.0]}}, "backward": {"rev-vdW-DF2_zero_point_change_to_the_top_eV": -0.02, "rev-vdW-DF2_prefactor_over_the_top_at_300_°C_per_s": "9.0e+12", "log10_rate_constant_per_s": {"rev-vdW-DF2": [8.4, 9.2, 9.8], "r²SCAN+rVV10": [7.7, 8.7, 9.3], "optB88-vdW": [8.2, 9.1, 9.7], "RPBE": [8.1, 9.0, 9.6], "range": [0.7, 0.5, 0.5], "range_without_RPBE": [0.7, 0.5, 0.5]}}, "from_the_gas": {"about": "Of an ideal gas that is trapped at every collision, and then either leaves or takes this step, on 15 sites a nm². It assumes a free way to where the path begins, which may be a ready hole in the layer, so the real chance may be orders of magnitude lower.", "collisions_per_site_and_s_at_10_Pa": [14000.0, 13000.0, 12000.0], "log10_chance_per_collision_if_the_way_in_is_free": {"rev-vdW-DF2": [0.0, 0.0, 0.0], "r²SCAN+rVV10": [0.0, 0.0, 0.0], "optB88-vdW": [0.0, 0.0, 0.0], "RPBE": [0.0, 0.0, 0.0], "range": [0.0, 0.0, 0.0], "range_without_RPBE": [0.0, 0.0, 0.0]}}}, "in_rev-vdW-DF2": {"apart": {"SiH4*": "Si to 3 Mo; H to 1 Mo (×3)", "H*": "H to 3 Mo", "SiH3*": "Si to 3 Mo; H to 1 Mo (×2)"}, "along_the_path": {"before": {"eV_against_the_top_on_the_structures_mesh": -0.01, "parting_Si1–H3_Å": 1.76, "bonded": "Si to 3 Mo; H to 1 Mo (×3)"}, "top": {"eV_against_the_top_on_the_structures_mesh": 0.0, "parting_Si1–H3_Å": 1.92, "bonded": "Si to 3 Mo; H to 1 Mo (×3)"}, "after": {"eV_against_the_top_on_the_structures_mesh": -0.41, "parting_Si1–H3_Å": 3.31, "bonded": "Si to 3 Mo; H to 1 Mo (×2); H to 3 Mo"}}, "at_the_top": {"bonds_to_the_slab_Å": {"Si1–Mo(s)": [2.47, 2.54, 2.54], "H2–Mo(s)": [1.85], "H3–Mo(s)": [1.8], "H5–Mo(s)": [1.85]}, "own_bonds_Å": {"Si1–H2": 1.77, "Si1–H4": 1.5, "Si1–H5": 1.72}, "bader_charge_e": -0.77, "bader_charges_e": {"Si1": 1.31, "H2": -0.5, "H3": -0.39, "H4": -0.64, "H5": -0.54}, "work_function_eV": {"the_layer_alone": 3.47, "with_it": 3.66}, "wavenumbers_cm-1": "285i 168 240 353 446 494 528 597 672 852 1078 1439 1480 1612 2096", "to_the_nearest_spectators_Å": ["H3–H(l) 2.23", "H3–H(l) 2.27", "H2–H(l) 2.45"], "structure_Å": "Si1 0.00 0.00 1.75; H2 -1.53 0.88 1.81; H3 1.78 0.70 1.60; H4 0.16 -0.01 3.24; H5 -0.39 -1.67 1.74; Mo(s) -0.50 -1.66 -0.11; Mo(s) -1.51 0.97 -0.05; Mo(s) 1.33 0.91 -0.13; H(l) 3.28 -0.70 2.48; H(l) 1.64 2.79 2.49; H(l) -2.97 2.77 2.43"}}, "notes": ["Some of the clean face's values are from a cell of another width.", "The clean face's top is no saddle."], "doubts": ["Some of these results are doubtful; see the notes after them."], "notes_on_the_results": {"doubts": ["In rev-vdW-DF2 3 of 6 starts of SiH4* didn't stay as they were. The lowest of those became SiH3* + H*, 0.16 eV below the given state, which may be short-lived.", "On PET-MAD 35 of 56 starts of SiH4* broke up, so it may split where it reaches the slab, as most of those starts put it in a ready hole in the layer. Its state is only the lowest that stayed whole."]}, "run_times": ["a search for a fragment's layers with the learned potential PET-MAD (190 atoms): 2,971 s on 16 vCPUs (AMD EPYC).", "anneals by molecular dynamics, and relaxations with a learned potential, and not DFT (140 atoms): 164 s on one shared H100.", "relaxations with a learned potential, and not DFT (140 atoms): 1 s on one shared H100.", "rev-vdW-DF2 relaxation of a slab in our DFT code, 4 runs (140 atoms): 162 to 389 s each on 16 vCPUs (AMD EPYC).", "rev-vdW-DF2 single point on a slab in our DFT code, with a search for lower electronic states, 4 runs (140 to 145 atoms): 57 to 584 s each on 16 vCPUs (AMD EPYC).", "a search for a fragment's poses with the learned potential PET-MAD (105 atoms): 408 s on 16 vCPUs (Intel Xeon).", "a search for a step's saddles with the learned potential PET-MAD, 2 runs (105 to 145 atoms): 1,335 to 1,423 s each on 16 vCPUs (Intel Xeon).", "a search for a fragment's poses among spectators with the learned potential PET-MAD (145 atoms): 725 s on 16 vCPUs (AMD EPYC).", "rev-vdW-DF2 search for a saddle and its ends in our DFT code, with the learned potential PET-MAD choosing the steps (145 atoms): 3,487 s on 16 vCPUs (Intel Xeon).", "r²SCAN+rVV10 single point on a slab in our DFT code, with a search for lower electronic states, 2 runs (140 to 145 atoms): 523 to 674 s each on 16 vCPUs (Intel Xeon).", "optB88-vdW single point on a slab in our DFT code, with a search for lower electronic states, 2 runs (140 to 145 atoms): 121 to 139 s each on 16 vCPUs (AMD EPYC).", "RPBE single point on a slab in our DFT code, with a search for lower electronic states, 2 runs (140 to 145 atoms): 93 to 242 s each on 16 vCPUs (AMD EPYC, Intel Xeon).", "rev-vdW-DF2 force constants of an adsorbate by finite differences in our DFT code (145 atoms): 814 s on 16 vCPUs (AMD EPYC)."]}